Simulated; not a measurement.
{"formula": "Tm3O4Cl", "space_group": "Cmcm", "property": "effective masses", "method": {"name": "r²SCAN without spin–orbit coupling or phonons, as the bare bands' conductivity masses, averaged over each edge's carriers at 300 K", "program": "Our DFT code and BoltzTraP2 26.3.1", "known_error": "We have no test with 4f electrons in the core, and in our tests against HSE06 with spin–orbit coupling, r²SCAN's mean masses were 8% off for the electrons of 12 semiconductors and 13% off for the holes of nine, which were mostly too light."}, "notes": ["A carrier's mass is the harmonic mean over directions.", "The distance to the next band is the least at one k-point, among the states within 0.1 eV of the edge.", "Real 4f levels, which are left out, can lie within the gap, and then take the place of a band edge.", "The remaining notes are on the crystal's structure and ground state.", "Tm is calculated as trivalent, with its 4f electrons held in the core, so their moment and levels are left out. Its PAW file is pslibrary's, regenerated with an added f projector that was set by agreement with VASP.", "Tm's empty 4f level may really lie below the conduction band, and narrow the gap.", "The gap in r²SCAN is usually too narrow, unless a real 4f level lies inside it."], "structure": {"cell": {"a": 3.952, "b": 11.377, "c": 11.369}, "sites": [["Tm", "4c", 0, 0.3762, 0.25], ["Tm", "8f", 0, 0.3192, 0.6017], ["O", "4c", 0, 0.5615, 0.25], ["O", "4c", 0, 0.8033, 0.25], ["O", "8f", 0, 0.2674, 0.0889], ["Cl", "4a", 0, 0, 0]], "relaxed_in": "r²SCAN", "starting_structure": "a calculated one from the Open Quantum Materials Database"}, "values": {"electron_mass_mₑ": 0.46, "electron_masses_by_direction_mₑ": {"along a": 0.37, "along c": 0.47, "along b": 0.58}, "electron_density_of_states_mass_mₑ": 0.45, "effective_density_of_conduction_states_at_300_K_per_cm3": 7.6e+18, "conduction_bottom_at": "Γ", "distance_to_the_next_conduction_band_eV": 0.77, "hole_mass_mₑ": 2.0, "hole_masses_by_direction_mₑ": {"along a": 1.3, "along b": 2.0, "along c": 4.4}, "hole_density_of_states_mass_mₑ": 2.0, "effective_density_of_valence_states_at_300_K_per_cm3": 7.2e+19, "valence_top_at": "Γ", "distance_to_the_next_valence_band_eV": 0.0}, "ground_state": {"method": "r²SCAN", "program": "our DFT code", "energy_above_hull_meV_per_atom": 22, "magnetic_order_without_4f_moments": "none"}, "run_times": {"this_property": ["Our DFT code, r²SCAN single point with band energies, 5 runs (16 atoms, 40 k-points): from 10 s (bands at 54 k-points) to 19 s (bands at 159 k-points) on 16 vCPUs (Intel Xeon), summing to 76 s.", "Our DFT code, r²SCAN single point with band energies (16 atoms, 40 k-points, bands at 37 k-points): 24 s on 4 vCPUs (Intel Xeon).", "BoltzTraP2, band interpolation and Boltzmann transport (16 atoms, 5 bands, 341 irreducible k-points): 19 s on 4 vCPUs (AMD EPYC).", "Together these used 23 vCPU-minutes."]}}